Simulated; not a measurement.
{"material": "amorphous Al₂Sr₂O₅ on GaN", "family": "amorphous insulators on GaN and silicon carbide", "design": {"channel": "GaN", "host": "Al", "guest": "Sr", "share": 0.5, "nitrogen": 0}, "what": "one periodic stack of amorphous Al₂Sr₂O₅ and GaN(0001), with two interfaces", "formula": "Al26Ga120Sr26H18N120O74", "method": "Quenched from the melt with the learned potential PET-MAD, and partly relaxed in r²SCAN with the channel's inner planes held. The barriers use this stack's line-up, HSE06 edges for the channel, and dielectric-dependent PBE0 edges for the vibrating glass. The channel is two mirrored halves, whose backs are capped with hydrogen and face each other across a gap.", "check_against_measurements": {"summary": "Barriers for holes were compared with 18 photoemission values from three groups, mostly of simple oxides on GaN. A change of insulator within one group's values was 0.63 eV off, against 1.03 eV for predicting no change, but among the metal oxides alone it was hardly better than predicting no change. Barriers for electrons failed the same check (1.6 eV off, no better than no change), and oxynitrides, the interface's own dipole and the other properties are unchecked.", "properties": {"barrier for holes": {"bar": "missed, with an error in a change of 0.63 eV, where 0.5 was allowed and predicting no change gives 1.03", "least_change_taken_as_resolved": "0.65 eV"}}, "failed": {"barrier for electrons": "an error in a change of 1.63 eV, against a bar of 0.50 and 1.60 for predicting no change"}}, "known_limit": "Against 12 measured cases on GaN and SiC, ten of this method's conduction edges were within about 0.8 eV, as often high as low. MgO's was about 3 eV too low, and that of an oxide of Al and Ti 1.5 eV too high. So a change in the barrier for electrons between insulators was no better than predicting none.", "caveats": ["By our own rule, a cell is partly crystallised if its cations' strongest Bragg peak is over half a perfect crystal's. Glassy ones have 0.15 to 0.4 of it, and some lie between.", "The hybrid's gaps of these glasses can miss those of real films by about 2 eV either way. Silica's is 9.9 eV against a measured 8.9 (Afanas'ev and Stesmans, 2000), and MgO's barriers on GaN are 2.3 eV for holes and 0.1 for electrons, against a measured 1.2 and 2.8 (Supardan and colleagues, 2019)."], "against_photoemission": "This very pair wasn't compared. In the check's Al₂O₃ on GaN, the insulator's conduction edge over the channel's valence edge is 0.13 eV above the median of 3 series of measurements (whose values span 0.8 eV), and the barrier for holes is within 0.1 eV of the median of 2 series of measurements (whose values span 0.8 eV). In the check's Al₀.₆₄Ti₀.₃₆O₁.₆₈ on GaN, the insulator's conduction edge over the channel's valence edge is 1.55 eV above one group's measured value, and the barrier for holes is 0.66 eV above one group's measured value. This design may miss by another amount.", "quench_ps": 13.8, "partly_crystallised": false, "strongest_bragg_peak_of_the_cations": 0.135, "barriers_ev": {"electrons": 1.986, "holes": 1.003}, "r2scan_gap_at_one_k_point_ev": 1.84, "largest_force_left_ev_angstrom": 0.098, "structure_from_learned_potential": {"lattice_angstrom": [[9.567, 5.524, 0.0], [-9.567, 5.524, 0.0], [0.0, 0.0, 49.695]], "sites_fractional": [["Ga", 0.0025, 0.5019, 0.5679], ["Ga", 0.1621, 0.8273, 0.5672], ["Ga", 0.9968, 0.993, 0.5651], ["Ga", 0.1695, 0.327, 0.5683], ["Ga", 0.3346, 0.6628, 0.565], ["Ga", 0.3396, 0.1658, 0.5633], ["Ga", 0.5235, 0.5029, 0.5614], ["Ga", 0.6638, 0.8337, 0.5649], ["Ga", 0.4948, 0.9923, 0.564], ["Ga", 0.67, 0.3316, 0.5647], ["Ga", 0.8111, 0.6528, 0.5641], ["Ga", 0.8313, 0.1652, 0.5568], ["N", 0.1663, 0.662, 0.5523], ["N", 0.3273, 0.9925, 0.5516], ["N", 0.1665, 0.1613, 0.5528], ["N", 0.341, 0.4939, 0.554], ["N", 0.4977, 0.8294, 0.5513], ["N", 0.5058, 0.3298, 0.5498], ["N", 0.6681, 0.6777, 0.5481], ["N", 0.8334, 0.9991, 0.5512], ["N", 0.6635, 0.1622, 0.5501], ["N", 0.8366, 0.4985, 0.5527], ["N", 0.9913, 0.8221, 0.5533], ["N", 0.003, 0.334, 0.5538], ["Ga", 0.1666, 0.6668, 0.5132], ["Ga", 0.3317, 0.9982, 0.5126], ["Ga", 0.1666, 0.1662, 0.5131], ["Ga", 0.3344, 0.4992, 0.5134], ["Ga", 0.4998, 0.8327, 0.5124], ["Ga", 0.5005, 0.3324, 0.5114], ["Ga", 0.6674, 0.6685, 0.5104], ["Ga", 0.8332, 0.9975, 0.5116], ["Ga", 0.6642, 0.1661, 0.5112], ["Ga", 0.8344, 0.4999, 0.5129], ["Ga", 0.9994, 0.8314, 0.5133], ["Ga", 0.0031, 0.3364, 0.5125], ["N", 0.0, 0.5, 0.4995], ["N", 0.1667, 0.8333, 0.4995], ["N", 0.0, 0.0, 0.4995], ["N", 0.1667, 0.3333, 0.4995], ["N", 0.3333, 0.6667, 0.4995], ["N", 0.3333, 0.1667, 0.4995], ["N", 0.5, 0.5, 0.4995], ["N", 0.6667, 0.8333, 0.4995], ["N", 0.5, 0.0, 0.4995], ["N", 0.6667, 0.3333, 0.4995], ["N", 0.8333, 0.6667, 0.4995], ["N", 0.8333, 0.1667, 0.4995], ["Ga", 0.0, 0.5, 0.4601], ["Ga", 0.1667, 0.8333, 0.4601], ["Ga", 0.0, 0.0, 0.4601], ["Ga", 0.1667, 0.3333, 0.4601], ["Ga", 0.3333, 0.6667, 0.4601], ["Ga", 0.3333, 0.1667, 0.4601], ["Ga", 0.5, 0.5, 0.4601], ["Ga", 0.6667, 0.8333, 0.4601], ["Ga", 0.5, 0.0, 0.4601], ["Ga", 0.6667, 0.3333, 0.4601], ["Ga", 0.8333, 0.6667, 0.4601], ["Ga", 0.8333, 0.1667, 0.4601], ["N", 0.1667, 0.6667, 0.4472], ["N", 0.3333, 1.0, 0.4472], ["N", 0.1667, 0.1667, 0.4472], ["N", 0.3333, 0.5, 0.4472], ["N", 0.5, 0.8333, 0.4472], ["N", 0.5, 0.3333, 0.4472], ["N", 0.6667, 0.6667, 0.4472], ["N", 0.8333, 1.0, 0.4472], ["N", 0.6667, 0.1667, 0.4472], ["N", 0.8333, 0.5, 0.4472], ["N", 0.0, 0.8333, 0.4472], ["N", 1.0, 0.3333, 0.4472], ["Ga", 0.1667, 0.6667, 0.4078], ["Ga", 0.3333, 1.0, 0.4078], ["Ga", 0.1667, 0.1667, 0.4078], ["Ga", 0.3333, 0.5, 0.4078], ["Ga", 0.5, 0.8333, 0.4078], ["Ga", 0.5, 0.3333, 0.4078], ["Ga", 0.6667, 0.6667, 0.4078], ["Ga", 0.8333, 1.0, 0.4078], ["Ga", 0.6667, 0.1667, 0.4078], ["Ga", 0.8333, 0.5, 0.4078], ["Ga", 0.0, 0.8333, 0.4078], ["Ga", 1.0, 0.3333, 0.4078], ["N", 0.0, 0.5, 0.3949], ["N", 0.1667, 0.8333, 0.3949], ["N", 0.0, 0.0, 0.3949], ["N", 0.1667, 0.3333, 0.3949], ["N", 0.3333, 0.6667, 0.3949], ["N", 0.3333, 0.1667, 0.3949], ["N", 0.5, 0.5, 0.3949], ["N", 0.6667, 0.8333, 0.3949], ["N", 0.5, 0.0, 0.3949], ["N", 0.6667, 0.3333, 0.3949], ["N", 0.8333, 0.6667, 0.3949], ["N", 0.8333, 0.1667, 0.3949], ["Ga", 0.0, 0.5, 0.3555], ["Ga", 0.1667, 0.8333, 0.3555], ["Ga", 0.0, 0.0, 0.3555], ["Ga", 0.1667, 0.3333, 0.3555], ["Ga", 0.3333, 0.6667, 0.3555], ["Ga", 0.3333, 0.1667, 0.3555], ["Ga", 0.5, 0.5, 0.3555], ["Ga", 0.6667, 0.8333, 0.3555], ["Ga", 0.5, 0.0, 0.3555], ["Ga", 0.6667, 0.3333, 0.3555], ["Ga", 0.8333, 0.6667, 0.3555], ["Ga", 0.8333, 0.1667, 0.3555], ["N", 0.1667, 0.6667, 0.3427], ["N", 0.3333, 1.0, 0.3427], ["N", 0.1667, 0.1667, 0.3427], ["N", 0.3333, 0.5, 0.3427], ["N", 0.5, 0.8333, 0.3427], ["N", 0.5, 0.3333, 0.3427], ["N", 0.6667, 0.6667, 0.3427], ["N", 0.8333, 1.0, 0.3427], ["N", 0.6667, 0.1667, 0.3427], ["N", 0.8333, 0.5, 0.3427], ["N", 0.0, 0.8333, 0.3427], ["N", 1.0, 0.3333, 0.3427], ["H", 0.3333, 1.0, 0.3221], ["H", 0.1667, 0.1667, 0.3221], ["H", 0.3333, 0.5, 0.3221], ["H", 0.5, 0.8333, 0.3221], ["H", 0.6667, 0.6667, 0.3221], ["H", 0.6667, 0.1667, 0.3221], ["H", 0.8333, 0.5, 0.3221], ["H", 0.0, 0.8333, 0.3221], ["H", 1.0, 0.3333, 0.3221], ["Ga", 0.9997, 0.5024, 0.0008], ["Ga", 0.1658, 0.8363, 0.0009], ["Ga", 0.9985, 0.9992, 0.9953], ["Ga", 0.1654, 0.3326, 0.0023], ["Ga", 0.3296, 0.6657, 0.0008], ["Ga", 0.331, 0.1658, 0.9987], ["Ga", 0.4949, 0.5024, 0.0004], ["Ga", 0.6668, 0.8331, 0.0078], ["Ga", 0.5, 0.0031, 0.0012], ["Ga", 0.6676, 0.3348, 0.9974], ["Ga", 0.8282, 0.6657, 0.9979], ["Ga", 0.8375, 0.1758, 0.0012], ["N", 0.1656, 0.6694, 0.0133], ["N", 0.3323, 0.001, 0.0136], ["N", 0.1632, 0.1619, 0.0125], ["N", 0.3327, 0.5033, 0.0145], ["N", 0.4981, 0.8326, 0.013], ["N", 0.4996, 0.3355, 0.0109], ["N", 0.6641, 0.6653, 0.0139], ["N", 0.8337, 0.0031, 0.0121], ["N", 0.6661, 0.169, 0.0133], ["N", 0.8318, 0.502, 0.0123], ["N", 0.9959, 0.8323, 0.0114], ["N", 0.0024, 0.3391, 0.0144], ["Ga", 0.1659, 0.6668, 0.0525], ["Ga", 0.3328, 0.0004, 0.0525], ["Ga", 0.1663, 0.165, 0.0516], ["Ga", 0.3336, 0.5004, 0.0529], ["Ga", 0.4979, 0.8331, 0.0532], ["Ga", 0.5001, 0.3328, 0.0512], ["Ga", 0.6667, 0.6643, 0.0532], ["Ga", 0.8367, 0.0029, 0.0525], ["Ga", 0.6667, 0.1679, 0.0522], ["Ga", 0.8329, 0.5001, 0.0516], ["Ga", 0.9989, 0.8333, 0.0512], ["Ga", 0.0008, 0.3348, 0.053], ["N", 0.0, 0.5, 0.0651], ["N", 0.1667, 0.8333, 0.0651], ["N", 0.0, 0.0, 0.0651], ["N", 0.1667, 0.3333, 0.0651], ["N", 0.3333, 0.6667, 0.0651], ["N", 0.3333, 0.1667, 0.0651], ["N", 0.5, 0.5, 0.0651], ["N", 0.6667, 0.8333, 0.0651], ["N", 0.5, 0.0, 0.0651], ["N", 0.6667, 0.3333, 0.0651], ["N", 0.8333, 0.6667, 0.0651], ["N", 0.8333, 0.1667, 0.0651], ["Ga", 0.0, 0.5, 0.1045], ["Ga", 0.1667, 0.8333, 0.1045], ["Ga", 0.0, 0.0, 0.1045], ["Ga", 0.1667, 0.3333, 0.1045], ["Ga", 0.3333, 0.6667, 0.1045], ["Ga", 0.3333, 0.1667, 0.1045], ["Ga", 0.5, 0.5, 0.1045], ["Ga", 0.6667, 0.8333, 0.1045], ["Ga", 0.5, 0.0, 0.1045], ["Ga", 0.6667, 0.3333, 0.1045], ["Ga", 0.8333, 0.6667, 0.1045], ["Ga", 0.8333, 0.1667, 0.1045], ["N", 0.1667, 0.6667, 0.1174], ["N", 0.3333, 1.0, 0.1174], ["N", 0.1667, 0.1667, 0.1174], ["N", 0.3333, 0.5, 0.1174], ["N", 0.5, 0.8333, 0.1174], ["N", 0.5, 0.3333, 0.1174], ["N", 0.6667, 0.6667, 0.1174], ["N", 0.8333, 1.0, 0.1174], ["N", 0.6667, 0.1667, 0.1174], ["N", 0.8333, 0.5, 0.1174], ["N", 0.0, 0.8333, 0.1174], ["N", 1.0, 0.3333, 0.1174], ["Ga", 0.1667, 0.6667, 0.1568], ["Ga", 0.3333, 1.0, 0.1568], ["Ga", 0.1667, 0.1667, 0.1568], ["Ga", 0.3333, 0.5, 0.1568], ["Ga", 0.5, 0.8333, 0.1568], ["Ga", 0.5, 0.3333, 0.1568], ["Ga", 0.6667, 0.6667, 0.1568], ["Ga", 0.8333, 1.0, 0.1568], ["Ga", 0.6667, 0.1667, 0.1568], ["Ga", 0.8333, 0.5, 0.1568], ["Ga", 0.0, 0.8333, 0.1568], ["Ga", 1.0, 0.3333, 0.1568], ["N", 0.0, 0.5, 0.1697], ["N", 0.1667, 0.8333, 0.1697], ["N", 0.0, 0.0, 0.1697], ["N", 0.1667, 0.3333, 0.1697], ["N", 0.3333, 0.6667, 0.1697], ["N", 0.3333, 0.1667, 0.1697], ["N", 0.5, 0.5, 0.1697], ["N", 0.6667, 0.8333, 0.1697], ["N", 0.5, 0.0, 0.1697], ["N", 0.6667, 0.3333, 0.1697], ["N", 0.8333, 0.6667, 0.1697], ["N", 0.8333, 0.1667, 0.1697], ["Ga", 0.0, 0.5, 0.209], ["Ga", 0.1667, 0.8333, 0.209], ["Ga", 0.0, 0.0, 0.209], ["Ga", 0.1667, 0.3333, 0.209], ["Ga", 0.3333, 0.6667, 0.209], ["Ga", 0.3333, 0.1667, 0.209], ["Ga", 0.5, 0.5, 0.209], ["Ga", 0.6667, 0.8333, 0.209], ["Ga", 0.5, 0.0, 0.209], ["Ga", 0.6667, 0.3333, 0.209], ["Ga", 0.8333, 0.6667, 0.209], ["Ga", 0.8333, 0.1667, 0.209], ["N", 0.1667, 0.6667, 0.2219], ["N", 0.3333, 1.0, 0.2219], ["N", 0.1667, 0.1667, 0.2219], ["N", 0.3333, 0.5, 0.2219], ["N", 0.5, 0.8333, 0.2219], ["N", 0.5, 0.3333, 0.2219], ["N", 0.6667, 0.6667, 0.2219], ["N", 0.8333, 1.0, 0.2219], ["N", 0.6667, 0.1667, 0.2219], ["N", 0.8333, 0.5, 0.2219], ["N", 0.0, 0.8333, 0.2219], ["N", 1.0, 0.3333, 0.2219], ["H", 0.3333, 1.0, 0.2425], ["H", 0.1667, 0.1667, 0.2425], ["H", 0.3333, 0.5, 0.2425], ["H", 0.5, 0.8333, 0.2425], ["H", 0.6667, 0.6667, 0.2425], ["H", 0.6667, 0.1667, 0.2425], ["H", 0.8333, 0.5, 0.2425], ["H", 0.0, 0.8333, 0.2425], ["H", 1.0, 0.3333, 0.2425], ["Sr", 0.5019, 0.8756, 0.7237], ["O", 0.2846, 0.9587, 0.8614], ["Al", 0.7131, 0.4294, 0.8422], ["O", 0.5345, 0.2541, 0.6967], ["Al", 0.1829, 0.6692, 0.6158], ["O", 0.2601, 0.5751, 0.8614], ["O", 0.8313, 0.8722, 0.8291], ["Al", 0.7422, 0.7526, 0.8547], ["O", 0.6278, 0.2992, 0.8666], ["O", 0.4424, 0.0422, 0.7432], ["O", 0.5078, 0.0075, 0.6002], ["O", 0.8855, 0.2878, 0.7245], ["Sr", 0.3637, 0.8096, 0.8818], ["Al", 0.1601, 0.6678, 0.949], ["Sr", 0.2212, 0.1833, 0.7776], ["Sr", 0.576, 0.2962, 0.9151], ["Al", 0.2149, 0.4455, 0.8375], ["O", 0.8661, 0.6557, 0.7874], ["Al", 0.9739, 0.7301, 0.7599], ["O", 0.8395, 0.2212, 0.8031], ["O", 0.8881, 0.7563, 0.7326], ["O", 0.877, 0.442, 0.8355], ["Sr", 0.524, 0.8814, 0.6386], ["O", 0.6702, 0.832, 0.6014], ["O", 0.9885, 0.9945, 0.9594], ["Sr", 0.9556, 0.273, 0.6312], ["O", 0.0627, 0.9969, 0.6676], ["Sr", 0.3909, 0.1949, 0.8398], ["O", 0.333, 0.1365, 0.9622], ["O", 0.6539, 0.515, 0.672], ["O", 0.616, 0.5228, 0.9151], ["Sr", 0.7807, 0.4978, 0.629], ["Al", 0.9392, 0.3633, 0.6916], ["Sr", 0.4167, 0.5005, 0.6188], ["Sr", 0.6908, 0.0131, 0.9418], ["O", 0.6521, 0.5403, 0.5914], ["O", 0.6477, 0.975, 0.8948], ["O", 0.929, 0.0878, 0.7007], ["Al", 0.4812, 0.4771, 0.7396], ["O", 0.8613, 0.2115, 0.9655], ["Al", 0.8546, 0.3505, 0.9495], ["O", 0.5799, 0.7275, 0.8679], ["O", 0.4881, 0.9873, 0.9647], ["Al", 0.5228, 0.1633, 0.612], ["O", 0.3449, 0.4015, 0.8329], ["O", 0.5182, 0.667, 0.6558], ["O", 0.1965, 0.8322, 0.7145], ["O", 0.4111, 0.418, 0.7073], ["O", 0.3511, 0.2244, 0.8882], ["O", 0.126, 0.4554, 0.8085], ["Sr", 0.9478, 0.8091, 0.9256], ["Sr", 0.193, 0.1235, 0.6271], ["O", 0.1089, 0.9999, 0.9011], ["Al", 0.8226, 0.8839, 0.6202], ["O", 0.1326, 0.0641, 0.8184], ["O", 0.1959, 0.3508, 0.9669], ["O", 0.6979, 0.3382, 0.9613], ["Al", 0.1227, 0.6513, 0.7211], ["Al", 0.4845, 0.3731, 0.6797], ["O", 0.763, 0.8099, 0.6907], ["O", 0.8261, 0.0033, 0.6448], ["O", 0.3661, 0.4358, 0.7663], ["O", 0.0261, 0.1821, 0.7557], ["Al", 0.7595, 0.802, 0.7274], ["Al", 0.6742, 0.8317, 0.8957], ["Sr", 0.7756, 0.3948, 0.7817], ["O", 0.0028, 0.5524, 0.6948], ["Sr", 0.1748, 0.2072, 0.6968], ["Al", 0.2526, 0.9589, 0.7399], ["O", 0.264, 0.6244, 0.7243], ["Al", 0.3165, 0.5026, 0.9505], ["O", 0.659, 0.7838, 0.9301], ["Al", 0.3448, 0.9915, 0.9504], ["Al", 0.6769, 0.6836, 0.6648], ["O", 0.1582, 0.8066, 0.6037], ["Al", 0.9603, 0.3523, 0.8236], ["Sr", 0.0248, 0.0639, 0.8598], ["O", 0.2739, 0.4543, 0.9176], ["O", 0.1679, 0.3156, 0.605], ["Sr", 0.7606, 0.1923, 0.8715], ["O", 0.1358, 0.8874, 0.7673], ["O", 0.8106, 0.742, 0.6398], ["O", 0.5697, 0.3706, 0.7461], ["O", 0.0151, 0.5132, 0.606], ["O", 0.7911, 0.3085, 0.6702], ["O", 0.2983, 0.6455, 0.9631], ["O", 0.7578, 0.9527, 0.7423], ["Al", 0.6375, 0.6229, 0.9427], ["O", 0.0081, 0.5945, 0.7491], ["O", 0.6879, 0.2983, 0.6004], ["Sr", 0.1445, 0.4446, 0.7606], ["O", 0.9761, 0.9781, 0.6015], ["Sr", 0.7765, 0.5077, 0.714], ["O", 0.6021, 0.656, 0.7373], ["O", 0.5202, 0.1634, 0.6461], ["O", 0.3889, 0.19, 0.599], ["O", 0.0289, 0.2995, 0.8519], ["Sr", 0.4363, 0.4815, 0.8815], ["Sr", 0.0981, 0.7995, 0.6688], ["O", 0.0699, 0.3502, 0.6741], ["O", 0.1883, 0.8314, 0.9628], ["Sr", 0.5533, 0.5409, 0.8038], ["O", 0.1554, 0.6829, 0.915], ["O", 0.0036, 0.5152, 0.9622], ["O", 0.3727, 0.0087, 0.9161], ["O", 0.2297, 0.7005, 0.6496], ["O", 0.325, 0.6567, 0.6018], ["O", 0.6024, 0.3618, 0.813], ["Sr", 0.1756, 0.186, 0.9338], ["Al", 0.6113, 0.1723, 0.6751], ["Sr", 0.0351, 0.8149, 0.8201], ["Sr", 0.2919, 0.5573, 0.6791], ["Al", 0.8913, 0.1299, 0.7315], ["Al", 0.2759, 0.0405, 0.8912], ["O", 0.719, 0.5899, 0.8468], ["O", 0.5733, 0.0062, 0.6846], ["Sr", 0.8592, 0.0237, 0.7918], ["Sr", 0.0837, 0.465, 0.8945], ["Al", 0.4671, 0.2042, 0.7301], ["O", 0.2807, 0.1291, 0.7316], ["Al", 0.8944, 0.9725, 0.6747], ["O", 0.8341, 0.8484, 0.8843], ["O", 0.8392, 0.3097, 0.9152], ["O", 0.4853, 0.544, 0.964], ["O", 0.7858, 0.6621, 0.9626], ["O", 0.352, 0.3262, 0.6564]]}, "structure_after_r2scan": {"lattice_angstrom": [[9.567, 5.524, 0.0], [-9.567, 5.524, 0.0], [0.0, 0.0, 49.695]], "sites_fractional": [["Ga", 0.0037, 0.5035, 0.5679], ["Ga", 0.1639, 0.8289, 0.567], ["Ga", 0.998, 0.994, 0.5653], ["Ga", 0.1699, 0.3282, 0.5684], ["Ga", 0.3361, 0.6644, 0.5652], ["Ga", 0.3404, 0.168, 0.5634], ["Ga", 0.5247, 0.504, 0.5619], ["Ga", 0.6656, 0.8351, 0.5648], ["Ga", 0.4963, 0.9955, 0.5651], ["Ga", 0.6722, 0.3331, 0.5642], ["Ga", 0.8127, 0.6541, 0.5645], ["Ga", 0.8325, 0.1664, 0.5572], ["N", 0.1681, 0.6633, 0.5522], ["N", 0.3294, 0.995, 0.5518], ["N", 0.1672, 0.1626, 0.5528], ["N", 0.3423, 0.4954, 0.5542], ["N", 0.4993, 0.8324, 0.5518], ["N", 0.5074, 0.3316, 0.5497], ["N", 0.6696, 0.6784, 0.5482], ["N", 0.835, 0.0004, 0.5512], ["N", 0.6642, 0.1622, 0.5502], ["N", 0.8382, 0.5006, 0.5524], ["N", 0.9924, 0.823, 0.5534], ["N", 0.0041, 0.3354, 0.5536], ["Ga", 0.1668, 0.6669, 0.5132], ["Ga", 0.3322, 0.9985, 0.5128], ["Ga", 0.1667, 0.1664, 0.5132], ["Ga", 0.3347, 0.4995, 0.5136], ["Ga", 0.4998, 0.8332, 0.5128], ["Ga", 0.5006, 0.3328, 0.5114], ["Ga", 0.6676, 0.6686, 0.5106], ["Ga", 0.8334, 0.9978, 0.5118], ["Ga", 0.6641, 0.1658, 0.5114], ["Ga", 0.8348, 0.5006, 0.5129], ["Ga", 0.9991, 0.8312, 0.5135], ["Ga", 0.0032, 0.3366, 0.5127], ["N", 0.0, 0.5, 0.4995], ["N", 0.1667, 0.8333, 0.4995], ["N", 0.0, 0.0, 0.4995], ["N", 0.1667, 0.3333, 0.4995], ["N", 0.3333, 0.6667, 0.4995], ["N", 0.3333, 0.1667, 0.4995], ["N", 0.5, 0.5, 0.4995], ["N", 0.6667, 0.8333, 0.4995], ["N", 0.5, 0.0, 0.4995], ["N", 0.6667, 0.3333, 0.4995], ["N", 0.8333, 0.6667, 0.4995], ["N", 0.8333, 0.1667, 0.4995], ["Ga", 0.0, 0.5, 0.4601], ["Ga", 0.1667, 0.8333, 0.4601], ["Ga", 0.0, 0.0, 0.4601], ["Ga", 0.1667, 0.3333, 0.4601], ["Ga", 0.3333, 0.6667, 0.4601], ["Ga", 0.3333, 0.1667, 0.4601], ["Ga", 0.5, 0.5, 0.4601], ["Ga", 0.6667, 0.8333, 0.4601], ["Ga", 0.5, 0.0, 0.4601], ["Ga", 0.6667, 0.3333, 0.4601], ["Ga", 0.8333, 0.6667, 0.4601], ["Ga", 0.8333, 0.1667, 0.4601], ["N", 0.1667, 0.6667, 0.4472], ["N", 0.3333, 1.0, 0.4472], ["N", 0.1667, 0.1667, 0.4472], ["N", 0.3333, 0.5, 0.4472], ["N", 0.5, 0.8333, 0.4472], ["N", 0.5, 0.3333, 0.4472], ["N", 0.6667, 0.6667, 0.4472], ["N", 0.8333, 1.0, 0.4472], ["N", 0.6667, 0.1667, 0.4472], ["N", 0.8333, 0.5, 0.4472], ["N", 0.0, 0.8333, 0.4472], ["N", 1.0, 0.3333, 0.4472], ["Ga", 0.1667, 0.6667, 0.4078], ["Ga", 0.3333, 1.0, 0.4078], ["Ga", 0.1667, 0.1667, 0.4078], ["Ga", 0.3333, 0.5, 0.4078], ["Ga", 0.5, 0.8333, 0.4078], ["Ga", 0.5, 0.3333, 0.4078], ["Ga", 0.6667, 0.6667, 0.4078], ["Ga", 0.8333, 1.0, 0.4078], ["Ga", 0.6667, 0.1667, 0.4078], ["Ga", 0.8333, 0.5, 0.4078], ["Ga", 0.0, 0.8333, 0.4078], ["Ga", 1.0, 0.3333, 0.4078], ["N", 0.0, 0.5, 0.3949], ["N", 0.1667, 0.8333, 0.3949], ["N", 0.0, 0.0, 0.3949], ["N", 0.1667, 0.3333, 0.3949], ["N", 0.3333, 0.6667, 0.3949], ["N", 0.3333, 0.1667, 0.3949], ["N", 0.5, 0.5, 0.3949], ["N", 0.6667, 0.8333, 0.3949], ["N", 0.5, 0.0, 0.3949], ["N", 0.6667, 0.3333, 0.3949], ["N", 0.8333, 0.6667, 0.3949], ["N", 0.8333, 0.1667, 0.3949], ["Ga", 0.0, 0.5, 0.3555], ["Ga", 0.1667, 0.8333, 0.3555], ["Ga", 0.0, 0.0, 0.3555], ["Ga", 0.1667, 0.3333, 0.3555], ["Ga", 0.3333, 0.6667, 0.3555], ["Ga", 0.3333, 0.1667, 0.3555], ["Ga", 0.5, 0.5, 0.3555], ["Ga", 0.6667, 0.8333, 0.3555], ["Ga", 0.5, 0.0, 0.3555], ["Ga", 0.6667, 0.3333, 0.3555], ["Ga", 0.8333, 0.6667, 0.3555], ["Ga", 0.8333, 0.1667, 0.3555], ["N", 0.1667, 0.6667, 0.3427], ["N", 0.3333, 1.0, 0.3427], ["N", 0.1667, 0.1667, 0.3427], ["N", 0.3333, 0.5, 0.3427], ["N", 0.5, 0.8333, 0.3427], ["N", 0.5, 0.3333, 0.3427], ["N", 0.6667, 0.6667, 0.3427], ["N", 0.8333, 1.0, 0.3427], ["N", 0.6667, 0.1667, 0.3427], ["N", 0.8333, 0.5, 0.3427], ["N", 0.0, 0.8333, 0.3427], ["N", 1.0, 0.3333, 0.3427], ["H", 0.3333, 1.0, 0.3221], ["H", 0.1667, 0.1667, 0.3221], ["H", 0.3333, 0.5, 0.3221], ["H", 0.5, 0.8333, 0.3221], ["H", 0.6667, 0.6667, 0.3221], ["H", 0.6667, 0.1667, 0.3221], ["H", 0.8333, 0.5, 0.3221], ["H", 0.0, 0.8333, 0.3221], ["H", 1.0, 0.3333, 0.3221], ["Ga", 0.9989, 0.5026, 0.0005], ["Ga", 0.1651, 0.8363, 0.0006], ["Ga", 0.9985, 0.0002, 0.9953], ["Ga", 0.1653, 0.3333, 0.002], ["Ga", 0.3288, 0.6656, 0.0007], ["Ga", 0.3305, 0.1661, 0.9985], ["Ga", 0.4948, 0.5032, 0.0003], ["Ga", 0.6667, 0.8333, 0.0073], ["Ga", 0.4988, 0.0033, 0.001], ["Ga", 0.6671, 0.3349, 0.9973], ["Ga", 0.8271, 0.6661, 0.9979], ["Ga", 0.8371, 0.1761, 0.0008], ["N", 0.165, 0.6695, 0.0132], ["N", 0.3313, 0.001, 0.0136], ["N", 0.1636, 0.1632, 0.0125], ["N", 0.3326, 0.5039, 0.0144], ["N", 0.4975, 0.8328, 0.0128], ["N", 0.4994, 0.336, 0.0109], ["N", 0.6636, 0.6655, 0.014], ["N", 0.8336, 0.0037, 0.0121], ["N", 0.6656, 0.1691, 0.0131], ["N", 0.8315, 0.5024, 0.0122], ["N", 0.9956, 0.8326, 0.0114], ["N", 0.0021, 0.3397, 0.0142], ["Ga", 0.1658, 0.6668, 0.0523], ["Ga", 0.3325, 0.0005, 0.0523], ["Ga", 0.1663, 0.1652, 0.0515], ["Ga", 0.3334, 0.5004, 0.0528], ["Ga", 0.4979, 0.8332, 0.0529], ["Ga", 0.5, 0.333, 0.0511], ["Ga", 0.6666, 0.6644, 0.0531], ["Ga", 0.8365, 0.0029, 0.0523], ["Ga", 0.6667, 0.1679, 0.052], ["Ga", 0.8327, 0.5002, 0.0515], ["Ga", 0.9989, 0.8334, 0.051], ["Ga", 0.0008, 0.3349, 0.0528], ["N", 0.0, 0.5, 0.0651], ["N", 0.1667, 0.8333, 0.0651], ["N", 0.0, 0.0, 0.0651], ["N", 0.1667, 0.3333, 0.0651], ["N", 0.3333, 0.6667, 0.0651], ["N", 0.3333, 0.1667, 0.0651], ["N", 0.5, 0.5, 0.0651], ["N", 0.6667, 0.8333, 0.0651], ["N", 0.5, 0.0, 0.0651], ["N", 0.6667, 0.3333, 0.0651], ["N", 0.8333, 0.6667, 0.0651], ["N", 0.8333, 0.1667, 0.0651], ["Ga", 0.0, 0.5, 0.1045], ["Ga", 0.1667, 0.8333, 0.1045], ["Ga", 0.0, 0.0, 0.1045], ["Ga", 0.1667, 0.3333, 0.1045], ["Ga", 0.3333, 0.6667, 0.1045], ["Ga", 0.3333, 0.1667, 0.1045], ["Ga", 0.5, 0.5, 0.1045], ["Ga", 0.6667, 0.8333, 0.1045], ["Ga", 0.5, 0.0, 0.1045], ["Ga", 0.6667, 0.3333, 0.1045], ["Ga", 0.8333, 0.6667, 0.1045], ["Ga", 0.8333, 0.1667, 0.1045], ["N", 0.1667, 0.6667, 0.1174], ["N", 0.3333, 1.0, 0.1174], ["N", 0.1667, 0.1667, 0.1174], ["N", 0.3333, 0.5, 0.1174], ["N", 0.5, 0.8333, 0.1174], ["N", 0.5, 0.3333, 0.1174], ["N", 0.6667, 0.6667, 0.1174], ["N", 0.8333, 1.0, 0.1174], ["N", 0.6667, 0.1667, 0.1174], ["N", 0.8333, 0.5, 0.1174], ["N", 0.0, 0.8333, 0.1174], ["N", 1.0, 0.3333, 0.1174], ["Ga", 0.1667, 0.6667, 0.1568], ["Ga", 0.3333, 1.0, 0.1568], ["Ga", 0.1667, 0.1667, 0.1568], ["Ga", 0.3333, 0.5, 0.1568], ["Ga", 0.5, 0.8333, 0.1568], ["Ga", 0.5, 0.3333, 0.1568], ["Ga", 0.6667, 0.6667, 0.1568], ["Ga", 0.8333, 1.0, 0.1568], ["Ga", 0.6667, 0.1667, 0.1568], ["Ga", 0.8333, 0.5, 0.1568], ["Ga", 0.0, 0.8333, 0.1568], ["Ga", 1.0, 0.3333, 0.1568], ["N", 0.0, 0.5, 0.1697], ["N", 0.1667, 0.8333, 0.1697], ["N", 0.0, 0.0, 0.1697], ["N", 0.1667, 0.3333, 0.1697], ["N", 0.3333, 0.6667, 0.1697], ["N", 0.3333, 0.1667, 0.1697], ["N", 0.5, 0.5, 0.1697], ["N", 0.6667, 0.8333, 0.1697], ["N", 0.5, 0.0, 0.1697], ["N", 0.6667, 0.3333, 0.1697], ["N", 0.8333, 0.6667, 0.1697], ["N", 0.8333, 0.1667, 0.1697], ["Ga", 0.0, 0.5, 0.209], ["Ga", 0.1667, 0.8333, 0.209], ["Ga", 0.0, 0.0, 0.209], ["Ga", 0.1667, 0.3333, 0.209], ["Ga", 0.3333, 0.6667, 0.209], ["Ga", 0.3333, 0.1667, 0.209], ["Ga", 0.5, 0.5, 0.209], ["Ga", 0.6667, 0.8333, 0.209], ["Ga", 0.5, 0.0, 0.209], ["Ga", 0.6667, 0.3333, 0.209], ["Ga", 0.8333, 0.6667, 0.209], ["Ga", 0.8333, 0.1667, 0.209], ["N", 0.1667, 0.6667, 0.2219], ["N", 0.3333, 1.0, 0.2219], ["N", 0.1667, 0.1667, 0.2219], ["N", 0.3333, 0.5, 0.2219], ["N", 0.5, 0.8333, 0.2219], ["N", 0.5, 0.3333, 0.2219], ["N", 0.6667, 0.6667, 0.2219], ["N", 0.8333, 1.0, 0.2219], ["N", 0.6667, 0.1667, 0.2219], ["N", 0.8333, 0.5, 0.2219], ["N", 0.0, 0.8333, 0.2219], ["N", 1.0, 0.3333, 0.2219], ["H", 0.3333, 1.0, 0.2425], ["H", 0.1667, 0.1667, 0.2425], ["H", 0.3333, 0.5, 0.2425], ["H", 0.5, 0.8333, 0.2425], ["H", 0.6667, 0.6667, 0.2425], ["H", 0.6667, 0.1667, 0.2425], ["H", 0.8333, 0.5, 0.2425], ["H", 0.0, 0.8333, 0.2425], ["H", 1.0, 0.3333, 0.2425], ["Sr", 0.505, 0.8859, 0.7214], ["O", 0.2779, 0.9599, 0.8606], ["Al", 0.7187, 0.4316, 0.8432], ["O", 0.5336, 0.2581, 0.6975], ["Al", 0.1843, 0.6716, 0.6159], ["O", 0.2661, 0.5761, 0.8615], ["O", 0.8389, 0.8738, 0.8298], ["Al", 0.7486, 0.7555, 0.8554], ["O", 0.6249, 0.2988, 0.8668], ["O", 0.4469, 0.0467, 0.7433], ["O", 0.5056, 0.0168, 0.6015], ["O", 0.8798, 0.2916, 0.7247], ["Sr", 0.3632, 0.8111, 0.8812], ["Al", 0.1592, 0.6679, 0.9485], ["Sr", 0.2323, 0.2036, 0.7782], ["Sr", 0.5747, 0.2974, 0.9149], ["Al", 0.2217, 0.4478, 0.8372], ["O", 0.8688, 0.6579, 0.7882], ["Al", 0.9786, 0.7353, 0.7609], ["O", 0.8448, 0.2247, 0.8038], ["O", 0.8987, 0.7727, 0.7341], ["O", 0.8807, 0.4362, 0.8393], ["Sr", 0.5174, 0.8746, 0.6376], ["O", 0.6737, 0.8373, 0.6013], ["O", 0.9887, 0.9955, 0.9595], ["Sr", 0.9551, 0.2769, 0.6324], ["O", 0.0641, 0.0017, 0.6684], ["Sr", 0.3958, 0.2024, 0.8397], ["O", 0.3302, 0.136, 0.962], ["O", 0.6527, 0.5195, 0.673], ["O", 0.6143, 0.5238, 0.9152], ["Sr", 0.7728, 0.4908, 0.631], ["Al", 0.9374, 0.3701, 0.6922], ["Sr", 0.4166, 0.499, 0.6195], ["Sr", 0.6857, 0.0165, 0.9409], ["O", 0.6528, 0.5426, 0.5919], ["O", 0.6424, 0.9751, 0.8941], ["O", 0.9276, 0.0924, 0.701], ["Al", 0.4862, 0.4847, 0.7402], ["O", 0.8592, 0.212, 0.9651], ["Al", 0.8533, 0.3516, 0.9492], ["O", 0.5837, 0.7294, 0.8674], ["O", 0.4848, 0.988, 0.9645], ["Al", 0.5254, 0.1768, 0.6122], ["O", 0.353, 0.4061, 0.8321], ["O", 0.5192, 0.6699, 0.6559], ["O", 0.1984, 0.8391, 0.715], ["O", 0.4125, 0.4221, 0.7083], ["O", 0.3471, 0.225, 0.8876], ["O", 0.1292, 0.4597, 0.8091], ["Sr", 0.946, 0.8099, 0.9259], ["Sr", 0.193, 0.1293, 0.6282], ["O", 0.1095, 0.9989, 0.9018], ["Al", 0.8247, 0.8868, 0.6206], ["O", 0.1315, 0.0742, 0.8174], ["O", 0.1947, 0.3516, 0.9667], ["O", 0.6967, 0.3387, 0.9612], ["Al", 0.1239, 0.6578, 0.7212], ["Al", 0.4834, 0.3763, 0.6803], ["O", 0.7646, 0.8151, 0.6913], ["O", 0.8296, 0.0073, 0.645], ["O", 0.3751, 0.4524, 0.7672], ["O", 0.0345, 0.1953, 0.7548], ["Al", 0.7665, 0.8126, 0.7283], ["Al", 0.6721, 0.8338, 0.8955], ["Sr", 0.7805, 0.3944, 0.7814], ["O", 0.0004, 0.5593, 0.6953], ["Sr", 0.1738, 0.2097, 0.699], ["Al", 0.2563, 0.9636, 0.7411], ["O", 0.2658, 0.6313, 0.7238], ["Al", 0.3147, 0.5029, 0.9503], ["O", 0.6519, 0.784, 0.93], ["Al", 0.3421, 0.9918, 0.9499], ["Al", 0.6778, 0.6877, 0.6654], ["O", 0.1634, 0.8103, 0.6034], ["Al", 0.9652, 0.3537, 0.8246], ["Sr", 0.0306, 0.0674, 0.8603], ["O", 0.2731, 0.4564, 0.9173], ["O", 0.167, 0.3174, 0.6051], ["Sr", 0.7597, 0.1939, 0.8709], ["O", 0.1427, 0.888, 0.7688], ["O", 0.8104, 0.7446, 0.6403], ["O", 0.571, 0.3751, 0.7471], ["O", 0.0181, 0.5163, 0.6058], ["O", 0.7922, 0.3131, 0.6699], ["O", 0.2958, 0.6449, 0.9631], ["O", 0.7612, 0.9609, 0.7429], ["Al", 0.6347, 0.6248, 0.9426], ["O", 0.0101, 0.5996, 0.7493], ["O", 0.6922, 0.302, 0.5996], ["Sr", 0.1534, 0.4578, 0.7612], ["O", 0.9782, 0.9794, 0.6016], ["Sr", 0.7774, 0.5232, 0.7155], ["O", 0.614, 0.6597, 0.7372], ["O", 0.5346, 0.213, 0.6458], ["O", 0.3887, 0.1988, 0.5991], ["O", 0.0381, 0.3001, 0.852], ["Sr", 0.4369, 0.485, 0.8813], ["Sr", 0.1008, 0.8043, 0.6693], ["O", 0.0682, 0.3554, 0.6751], ["O", 0.1867, 0.8312, 0.9625], ["Sr", 0.5734, 0.5534, 0.8038], ["O", 0.1575, 0.6843, 0.9146], ["O", 0.0021, 0.5164, 0.9619], ["O", 0.3735, 0.011, 0.9156], ["O", 0.2317, 0.7039, 0.6497], ["O", 0.3278, 0.6602, 0.602], ["O", 0.6131, 0.3673, 0.8136], ["Sr", 0.1751, 0.1876, 0.9333], ["Al", 0.6103, 0.1845, 0.6742], ["Sr", 0.0478, 0.829, 0.8198], ["Sr", 0.2927, 0.557, 0.6796], ["Al", 0.893, 0.1384, 0.7319], ["Al", 0.2746, 0.0415, 0.8909], ["O", 0.7261, 0.5923, 0.8482], ["O", 0.5591, 0.0119, 0.6807], ["Sr", 0.8762, 0.032, 0.7926], ["Sr", 0.0827, 0.4668, 0.8934], ["Al", 0.4699, 0.2092, 0.7311], ["O", 0.2837, 0.1345, 0.7335], ["Al", 0.896, 0.9776, 0.6752], ["O", 0.835, 0.8547, 0.8851], ["O", 0.8375, 0.3117, 0.915], ["O", 0.4832, 0.5445, 0.964], ["O", 0.7824, 0.6649, 0.9627], ["O", 0.347, 0.3327, 0.6577]]}, "definitions": "The barrier for holes is the channel's valence edge less the insulator's, and that for electrons is the insulator's conduction edge less the channel's. By our own rule, the glass's valence edge passes over one filled level for every 20 anions, which in oxides usually puts it 0.2 to 0.7 eV under the highest, and with nitrogen can put it further. Its conduction edge passes over up to as many empty levels that are spread over fewer than ten atoms.", "run_times": ["r²SCAN and HSE06 on the channel's crystal (4 atoms): 11 s on 16 vCPUs (Intel Xeon).", "melt, quench and vibrations of the glass with PET-MAD, 6 runs (108 atoms): 1,453 to 2,055 s each on 4 vCPUs (AMD EPYC).", "r²SCAN relaxation of the glass in the DFT code, 6 runs (108 atoms): 130 to 742 s each on 16 vCPUs (AMD EPYC).", "levels of the glass in the DFT code, once with HSE06 and twice with dielectric-dependent PBE0, 6 runs (108 atoms): 203 to 327 s each on 16 vCPUs (AMD EPYC).", "melt and quench of the insulator on the channel with PET-MAD, 10 runs (294 atoms): 889 to 1,935 s each on 16 vCPUs (AMD EPYC, Intel Xeon).", "r²SCAN relaxation of the stack in the DFT code, 10 runs (384 atoms): 499 to 1,219 s each on 16 vCPUs (AMD EPYC, Intel Xeon)."]}